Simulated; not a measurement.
{"formula": "Fe3Co", "space_group": "Imma", "property": "optical response and colour of a metal", "method": {"name": "r²SCAN", "program": "dft", "known_error": "In our tests on 21 metals, its reflectance near 633 nm missed the measured one by 4 percentage points in the median, but by 19 to 28 in copper, TiN and AuAl₂, and in an earlier test by 38 in VN."}, "notes": ["The spectrum is that of independent particles, without local fields or spin–orbit coupling. The free electrons' damping isn't calculated, but taken as 0.1 eV. The transitions between bands are smeared by 0.1 eV, and their lifetimes, which would smooth peaks and dips, are left out.", "A reflectance is a flat surface's at normal incidence, and the colour is that of its mirror reflection in daylight. They and ε are means over polarisations. The film is free-standing and has that mean ε, and the sunlight is AM1.5G. The sphere is far smaller than the wavelength, and a value for a range is a mean over photon energy. The dip is the lowest clear local minimum from 390 to 750 nm, and its place is only rough.", "These are the figures of the magnetic order that is given, and can change much with that order. The plasma energy and colour can be far off if the moments are false.", "The lowest plasmon is taken as the first energy at which ε₁ rises through zero with an ε₂ under 2, or under 5 if that zero is sharp. The strongest peak of energy loss can lie far higher.", "The remaining notes are on the crystal's structure and ground state.", "r²SCAN puts the magnetic metals Cr, Fe and Co too low in energy beside many of their compounds, so one that has been made can seem unstable, most of all where that element is among its competing phases.", "r²SCAN can give a metal moments that are too large, or that the real one lacks, and can choose the wrong order."], "caution": "The crystal's structure or ground state is in some doubt; see the notes after the results.", "structure": {"cell": {"a": 2.831, "b": 4.024, "c": 16.12}, "sites": [["Fe", "4e", 0, 0.25, 0.0622], ["Fe", "4e", 0, 0.25, 0.3128], ["Fe", "4e", 0, 0.25, 0.5647], ["Co", "4e", 0, 0.25, 0.8114]], "relaxed_in": "r²SCAN", "starting_structure": "a calculated one from the Alexandria database"}, "values": {"unscreened_plasma_energy_of_free_electrons_eV": 6.26, "least_unscreened_plasma_energy_over_polarisations_eV": 6.09, "polarisation_of_plasmon_and_onset": "none, as they are those of the mean ε", "lowest_plasmon_eV": 7.05, "interband_onset_eV": null, "reflectance_percent": {"450 nm": 51, "550 nm": 53, "633 nm": 55, "650 nm": 56}, "permittivity_at_633_nm": {"ε1": -2.2, "ε2": 19}, "dip_in_reflectance": {"wavelength_nm": 420, "reflectance_percent": 50}, "interband_ε2": {"0.5 eV": 39, "0.75 eV": 28, "1 eV": 25, "1.25 eV": 22, "1.5 eV": 20, "2 eV": 18, "3 eV": 17, "5 eV": 5.6}, "plasmonic_quality_−ε1/ε2_at_633_nm": 0.12, "colour_CIELAB": {"L*": 78, "a*": 1, "b*": 2, "C*": 2}, "sunlight_absorbed_by_an_opaque_piece_percent": 38, "daylight_through_a_10_nm_film_percent": 24, "width_of_hyperbolic_range_eV": 0.0, "absorption_of_a_small_sphere_in_water_um2_per_um3": {"400 to 700 nm": 14, "700 to 1350 nm": 5.7}, "mean_interband_ε2_from_800_to_2500_nm": 26}, "ground_state": {"method": "r²SCAN", "program": "dft", "energy_above_hull_meV_per_atom": 27, "magnetic_order": "ferromagnetic"}, "notes_on_the_results": {"notes": ["The free electrons' plasma energy is 6.26 eV (6.4 along a, 6.3 along b and 6.1 along c). The mean ε₁ first rises through zero at 2.82 eV, but with an ε₂ of 16 that is too damped to count as a plasmon. The lowest zero that is sharp, or has little loss, is the plasmon at 7.05 eV. By axis, the lowest plasmons are: 7.08 eV (a zero at 2.69 eV is too damped) along a, 7.04 eV (a zero at 2.21 eV is too damped) along b and 7.02 eV (a zero at 2.26 eV is too damped) along c.", "Up to 8 eV, the mean ε₂ of the transitions between bands has a local peak of 6.1 at 7.7 eV. It is already over 1 at 0.3 eV, the lowest energy that is looked at, so no onset is given. A clear window, in which it stays under 1 just above the plasmon, is looked for only where the plasmon lies under 5 eV.", "At 633 nm, depending on the polarisation, it reflects 57% along a, 55% along b and 54% along c, a contrast of 3 points.", "The absorption of a small sphere of it in water has no strong, clear peak between 0.5 and 5 eV, but rises to 87 μm² per μm³ by 5 eV. The sphere's plasmon needs ε₁ near −3.5 and a small ε₂.", "From 2.69 eV to 3.20 eV, ε₁ is negative for one polarisation and positive for another, and that is the widest of several such stretches. But to count as hyperbolic it has to be larger in size than ε₂ in both, and no such range is 0.05 eV wide. Within that stretch it comes nearest at 3.09 eV, where ε is −1.1 + 17i along a, −0.46 + 17i along b and 1.0 + 18i along c.", "The remaining notes are on the crystal's structure and ground state.", "Another structure of this formula, one from the Materials Project in space group P4/mmm, lies 22 meV per atom below the crystal."]}, "run_times": {"this_property": ["r²SCAN single point with independent-particle optics (8 atoms, 960 k-points, 148 bands, k·p interpolation between the k-points, spin-polarised): 2.2 min on 16 vCPUs (AMD EPYC)."]}}